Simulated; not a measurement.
{"formula": "KNaAgCl3", "space_group": "P2_1/m", "property": "spin–orbit splittings at the band edges", "method": {"name": "r²SCAN with spin–orbit coupling", "program": "dft", "known_error": "In our tests on 11 semiconductors with no atom heavier than tellurium, r²SCAN's split-off energies were typically 5% under the measured ones (in Carrier and Wei, arXiv:cond-mat/0403409), while its gaps are usually too narrow, and its spin splittings have had only one test against measurement (Sakano et al., arXiv:1205.3005)."}, "notes": ["The bands, and so the gap, were made self-consistent with spin–orbit coupling, with no atom moved.", "The crystal has an inversion, which with time reversal keeps every level twofold, so no band's spins are split.", "The remaining notes are on the crystal's structure and ground state.", "r²SCAN+rVV10 puts Cu's and Ag's filled d levels too high, so such a compound's gap is typically 1 to 2 eV too narrow, and can close."], "values": {"r²SCAN_gap_without_the_coupling_eV": 2.95, "r²SCAN_gap_with_the_coupling_eV": 2.92, "valence_top_at": "Γ", "conduction_bottom_at": "Γ", "valence_spin_splitting_meV": 0, "valence_spin_splitting_coefficient_α_eV_Å": 0, "conduction_spin_splitting_meV": 0, "conduction_spin_splitting_coefficient_α_eV_Å": 0}, "structure": {"cell": {"a": 8.138, "b": 4.122, "c": 9.393, "beta": 107.42}, "sites": [["K", "2e", 0.2198, 0.25, 0.2322], ["Na", "2e", 0.6667, 0.25, 0.1301], ["Ag", "2e", 0.1102, 0.25, 0.5966], ["Cl", "2e", 0.0915, 0.25, 0.8618], ["Cl", "2e", 0.5352, 0.25, 0.8312], ["Cl", "2e", 0.7513, 0.25, 0.4869]], "relaxed_in": "r²SCAN+rVV10", "starting_structure": "a calculated one from the Alexandria database"}, "ground_state": {"method": "r²SCAN+rVV10", "program": "dft", "energy_above_hull_meV_per_atom": 47, "magnetic_order": "none"}, "notes_on_the_results": {"notes": ["Without the coupling, neither edge is a threefold level that lies clear of the other bands, so no split-off energy is given."]}, "run_times": {"this_property": ["r²SCAN single point, 2 runs (12 atoms): 10 s (36 k-points) and 27 s (144 k-points) on 4 vCPUs (Intel Xeon).", "r²SCAN single point with band energies (12 atoms, 36 k-points, bands at 88 k-points): 10 s on 16 vCPUs (Intel Xeon).", "r²SCAN single point with band energies (12 atoms, 36 k-points, bands at 11 k-points): 16 s on 4 vCPUs (Intel Xeon).", "r²SCAN+SOC single point with band energies (12 atoms, 36 k-points, with a search for the band edges over many further k-points): 16 s on 16 vCPUs (Intel Xeon).", "Together these used 10 vCPU-minutes."]}}